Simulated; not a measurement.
{"formula": "Bi2SeS2", "space_group": "Immm", "property": "infrared spectrum", "method": {"name": "r²SCAN+rVV10, from the harmonic vibrations at Γ and the Born charges, with the response to a field in r²SCAN", "program": "dft", "known_error": "In our tests of r²SCAN on 200 measured infrared and Raman lines of 41 crystals, half of the frequencies were within 1.6% and nine in ten within 7%, soft ones worst, but no intensity was compared with a measurement."}, "notes": ["By symmetry, the optical modes are 2Ag + 2B2g + 2B3g, seen in Raman spectra alone; and 2B1u + 2B2u + 2B3u, seen in infrared spectra alone.", "Only a few kinds of bond are examined in naming a mode's motion, so it may also stretch others.", "The lines are at their harmonic, transverse frequencies, and a negative one is imaginary. Stability away from Γ wasn't calculated. Intensities are areas, averaged over directions and for a mole of the formula as it's written. A relative one has the largest as 100, and is null where symmetry forbids the line. Brackets give the direction of the field that is absorbed. Only the main shares of the kinetic energy are given.", "The remaining notes are on the crystal's structure and ground state.", "The ground state's two gaps alone don't show whether spin–orbit coupling has inverted the bands.", "Without spin–orbit coupling, the gap in r²SCAN+rVV10 of a compound of Pb, Bi or Po can be far wider than the real one, as it is in PbTe and Bi₂Te₃.", "With spin–orbit coupling a gap in r²SCAN+rVV10 is usually too narrow, unless the bands are inverted, so it needn't be nearer the real one than the gap without."], "caution": "Some of these results are doubtful; see the notes after them.", "structure": {"cell": {"a": 4.084, "b": 5.56, "c": 12.974}, "sites": [["Bi", "4i", 0, 0, 0.1607], ["Se", "2b", 0, 0.5, 0.5], ["S", "4j", 0.5, 0, 0.3082]], "relaxed_in": "r²SCAN+rVV10", "starting_structure": "a calculated one from the Open Quantum Materials Database"}, "values": {"infrared_active_lines": 6, "strongest_line_cm-1": 68, "its_intensity_km_per_mol": 2895, "total_intensity_km_per_mol": 6121, "highest_polar_longitudinal_frequency_cm-1": 263, "lines": [{"frequency_cm-1": -6, "symmetry": "B2u (∥ b)", "relative_intensity": 3, "raman_active": false, "kinetic_energy": "Se 83%"}, {"frequency_cm-1": 25, "symmetry": "B3u (∥ a)", "relative_intensity": 71, "raman_active": false, "kinetic_energy": "Se 40%, S 34%, Bi 26%", "motion": "stretches Bi–Se"}, {"frequency_cm-1": 49, "symmetry": "B3g", "relative_intensity": null, "raman_active": true, "kinetic_energy": "Bi 100%"}, {"frequency_cm-1": 54, "symmetry": "B2g", "relative_intensity": null, "raman_active": true, "kinetic_energy": "Bi 99%"}, {"frequency_cm-1": 68, "symmetry": "B2u (∥ b)", "relative_intensity": 100, "raman_active": false, "kinetic_energy": "S 79%, Bi 18%", "motion": "stretches Bi–S"}, {"frequency_cm-1": 102, "symmetry": "Ag", "relative_intensity": null, "raman_active": true, "kinetic_energy": "Bi 89%"}, {"frequency_cm-1": 125, "symmetry": "B1u (∥ c)", "relative_intensity": 29, "raman_active": false, "kinetic_energy": "Se 65%, Bi 23%", "motion": "stretches Bi–Se"}, {"frequency_cm-1": 172, "symmetry": "B3u (∥ a)", "relative_intensity": 3, "raman_active": false, "kinetic_energy": "S 54%, Se 46%", "motion": "stretches Bi–Se and Bi–S"}, {"frequency_cm-1": 177, "symmetry": "B2g", "relative_intensity": null, "raman_active": true, "kinetic_energy": "S 99%", "motion": "stretches Bi–S"}, {"frequency_cm-1": 201, "symmetry": "B3g", "relative_intensity": null, "raman_active": true, "kinetic_energy": "S 100%", "motion": "stretches Bi–S"}, {"frequency_cm-1": 214, "symmetry": "Ag", "relative_intensity": null, "raman_active": true, "kinetic_energy": "S 89%", "motion": "stretches Bi–S"}, {"frequency_cm-1": 215, "symmetry": "B1u (∥ c)", "relative_intensity": 5, "raman_active": false, "kinetic_energy": "S 77%, Se 21%"}]}, "ground_state": {"method": "r²SCAN+rVV10", "program": "dft", "energy_above_hull_meV_per_atom": 81, "magnetic_order": "none"}, "notes_on_the_results": {"notes": ["The Born charges, as means over directions and each element's atoms, are 6.42 for Bi, −3.91 for Se and −4.47 for S. A line's dipole needn't follow from the mean Born charges, since their principal values run from 5.14 to 7.50 for Bi, from −6.34 to −0.24 for Se and from −6.51 to −2.56 for S.", "The lowest vibration at Γ, at 6i cm⁻¹, is too near zero to tell whether the crystal would distort.", "Spin–orbit coupling more than halves the gap in r²SCAN+rVV10, so these values, which leave it out, may be far off.", "The remaining notes are on the crystal's structure and ground state.", "The crystal's relaxation began in space group Pnnm with 10 atoms in the primitive cell, and ended within 0.03 Å of the higher symmetry of space group Immm.", "Another structure of this formula, one built by analogy with a form of Bi₂Te₂Se, in space group R-3m, lies 39 meV per atom below the crystal."]}, "run_times": {"this_property": ["r²SCAN+rVV10 finite-difference Γ-point phonons with their ground state, 2 runs (5 atoms): 42 s (576 k-points) and 62 s (160 k-points) on 16 vCPUs.", "r²SCAN DFPT permittivity and Born charges with their ground state (5 atoms, 160 k-points, 1,960-point k-mesh for the density and further k-points of its own for the field's response): 60 s on 16 vCPUs (AMD EPYC).", "Together these used 44 vCPU-minutes."]}}